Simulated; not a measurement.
{"formula": "AgSbS2", "space_group": "C2/c", "property": "relaxed structure and formation energy", "method": {"name": "r²SCAN", "program": "dft", "known_error": "On compounds other than oxides and halides in our tests, it missed measured formation enthalpies by 0.06 eV per atom and volumes by 1.6% on average. Its competing phases and elements may have used one too. Put on one zero, their energies agreed within 0.13 meV per atom in nine of ten, but about one magnetic run in fifty ended in another state."}, "notes": ["A learned potential took the relaxation's first steps, and DFT finished it. No distortion of lower symmetry was looked for, except any that an order of spins or orbitals brings, so the crystal may be unstable against one.", "The values with spin–orbit coupling rest on a further run, with no atom moved. All the others leave it out.", "The hull is built from a list of measured and predicted phases of these elements, in the same method. Most of those were relaxed by a learned potential and then loosely by DFT, which in a few left the potential's cell as it was.", "In our tests the cohesive energies of 22 transition metals missed by 0.4 eV per atom on average, and a compound carries its elements' errors in proportion.", "A label such as Ag1 counts that element's sites, in the structure's order.", "The formation energy is relative to fcc Ag, rhombohedral Sb and orthorhombic S₈.", "r²SCAN puts Cu's and Ag's filled d levels too high, so such a compound's gap is typically 0.6 to 1.1 eV too narrow, and can close."], "caution": "Some of these results are doubtful; see the notes after them.", "values": {"formation_energy_eV_per_atom": -0.264, "energy_above_hull_meV_per_atom": 0, "cohesive_energy_eV_per_atom": 3.09, "band_gap_eV": 1.6, "gap_is_direct": false, "least_direct_gap_eV": 1.76, "density_g_per_cm3": 5.02, "volume_Å3_per_atom": 24.28, "magnetic_order": "none", "formation_energy_with_spin_orbit_eV_per_atom": -0.257, "band_gap_with_spin_orbit_eV": 1.57, "least_direct_gap_with_spin_orbit_eV": 1.73, "dimensions_of_bonding": 3, "is_polar": false, "nearest_neighbours_Å": {"Ag–S": 2.39, "Sb–S": 2.45}, "neighbours": {"Ag1": "4 S (2 at 2.39 and 2 at 3.07 Å, the nearest two 180° apart) [AgS₄, flat, with angles of 88, 92 and 180°]", "Ag2": "4 S (2 at 2.55 and 2 at 2.63 Å) [AgS₄, with angles of 97, 103, 108 and 141°]", "Sb": "4 S (3 at 2.45 to 2.53 and 1 at 3.31 Å) [SbS₃ trigonal pyramid; 1 more S at 3.43 Å]", "S1": "2 Ag at 2.39 and 2.55 Å and 2 Sb at 2.45 and 3.31 Å", "S2": "2 Sb at 2.51 and 2.53 Å and 2 Ag at 2.63 and 3.07 Å"}, "shortest_distances_of_other_pairs_Å": {"Ag–Sb": 3.78, "Sb–Sb": 3.97}, "lowest_mixture_of_other_formulas": [{"formula": "Ag3SbS3", "space_group": "P2_1/c", "share_of_atoms": 0.583, "formation_energy_eV_per_atom": -0.218, "structure_is_from": "the Materials Project"}, {"formula": "Sb2S3", "space_group": "Pnma", "share_of_atoms": 0.417, "formation_energy_eV_per_atom": -0.304, "structure_is_from": "the Materials Project"}], "energy_above_that_mixture_meV_per_atom": -10}, "measured": ["Measured at an unlisted temperature: a = 12.862 Å, b = 4.409 Å, c = 13.218 Å and β = 98.48° (Effenberger et al., American Mineralogist 87, 753, 2002; COD 9002733). The relaxed volume is 4.8% larger. In the measured cell, the relaxed fractional coordinates put every atom within 0.10 Å of its measured place.", "The measured temperature of disordering is 653 K, on changing from the monoclinic to the cubic phase (quoted by Alharbi et al., Scientific Reports, 2021).", "Measured: band gap 1.7 eV (miargyrite).", "Measured: density 5.29 g/cm³ (miargyrite, calculated from X-ray cell).", "Measured: density 5.36 g/cm³ (miargyrite).", "Measured: density 5.2 g/cm³ (miargyrite).", "Measured on AgSbS2 (phase not stated): formation enthalpy -103 kJ/mol, or -0.267 eV/atom (298 K, EMF).", "Measured on AgSbS2 (phase not stated): formation enthalpy -103 kJ/mol (298 K, EMF).", "Measured: volume 23.17 Å³/atom (diffraction)."], "structure": {"cell": {"a": 12.796, "b": 4.627, "c": 13.274, "beta": 98.65}, "sites": [["Ag", "4a", 0, 0, 0], ["Ag", "4e", 0, 0.4918, 0.25], ["Sb", "8f", 0.2451, 0.0244, 0.8722], ["S", "8f", 0.1087, 0.3075, 0.4142], ["S", "8f", 0.1439, 0.1522, 0.699]], "relaxed_in": "r²SCAN", "before_relaxation": {"source": "a measured one from the Crystallography Open Database", "space_group": "C2/c", "cell": {"a": 12.862, "b": 4.409, "c": 13.218, "beta": 98.48}, "sites": [["Ag", "4a", 0, 0, 0], ["Ag", "4e", 0, 0.4705, 0.25], ["Sb", "8f", 0.2445, 0.0336, 0.8734], ["S", "8f", 0.1117, 0.3204, 0.4177], ["S", "8f", 0.1434, 0.149, 0.6995]]}}, "notes_on_the_results": {"notes": ["Through its 4 S, Ag1 shares edges with 2 Sb, and corners with 4 Ag (Ag–S–Ag 91 to 109°) and 4 Sb. Through its 4 S, Ag2 shares corners with 4 Ag (Ag–S–Ag 91 to 109°) and 8 Sb. Through its 4 S, Sb shares edges with 1 Ag and 1 Sb, and corners with 6 Ag and 2 Sb (Sb–S–Sb 105°).", "Learned potentials relaxed some other structures of this formula and put them higher, and DFT didn't calculate them, so one may still be lower.", "The relaxed crystal is itself among the listed phases, one from the Materials Project, and the Materials Project or the COD lists a sample in its space group.", "No moments survive from a start with parallel spins.", "The band gap is indirect, from a point near k = (0.03, 0.32, 0) to a point near k = (0.37, 0, 0.12). The least direct gap lies at Γ. Here k is in the reciprocal axes of the conventional cell."]}, "run_times": {"relaxation_and_ground_state": ["r²SCAN single point, 2 runs (16 atoms): 9 s (25 k-points) and 16 s (30 k-points, spin-polarised) on 4 vCPUs (AMD EPYC).", "r²SCAN single point (16 atoms, 108 k-points): 9 s on 16 vCPUs (AMD EPYC).", "r²SCAN relaxation (16 atoms, 30 k-points, 8 steps): 14 s on 16 vCPUs (AMD EPYC).", "r²SCAN single point with band energies, 3 runs (16 atoms, 30 k-points): from 8 s (bands at 41 k-points) to 11 s (bands at 62 k-points) on 16 vCPUs (AMD EPYC), summing to 28 s.", "r²SCAN+SOC single point with band energies (16 atoms, 25 k-points, bands at 12 k-points): 12 s on 16 vCPUs (Intel Xeon).", "Together these used 18 vCPU-minutes."]}}